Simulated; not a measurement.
{"formula": "W3Te4Se2", "space_group": "P-6m2", "property": "relaxed structure and formation energy", "method": {"name": "r²SCAN+rVV10", "program": "our DFT code", "known_error": "On layered crystals in our tests, it missed measured formation enthalpies by 0.08 eV per atom and volumes by 1.9% on average. Its competing phases and elements may have used any of our builds. Put on one zero, their energies agreed within 0.13 meV per atom in nine of ten, but about one magnetic run in fifty ended in another state."}, "notes": ["A learned potential took the relaxation's first steps, and DFT finished it. No distortion of lower symmetry was looked for, except any that an order of spins or orbitals brings, so the crystal may be unstable against one.", "The values with spin–orbit coupling rest on a further run, with no atom moved. All the others leave it out. In our tests on six compounds, our DFT code and VASP differed by 0.01 eV per atom on average in the coupling's effect on the formation energy.", "The hull is built from a list of measured and predicted phases of these elements, in the same method. Most of those were relaxed by a learned potential and then loosely by DFT, which in a few left the potential's cell as it was.", "In our tests the cohesive energies of 22 transition metals missed by 0.4 eV per atom on average, and a compound carries its elements' errors in proportion.", "A label such as W1 counts that element's sites, in the structure's order.", "The formation energy is relative to bcc W, trigonal Te and trigonal Se.", "Its two gaps alone don't show whether spin–orbit coupling has inverted the bands.", "With spin–orbit coupling a gap in r²SCAN+rVV10 is usually too narrow, unless the bands are inverted, so it needn't be nearer the real one than the gap without."], "caution": "Some of these results are doubtful; see the notes after them.", "structure": {"cell": {"a": 3.451, "c": 21.527}, "sites": [["W", "1a", 0, 0, 0], ["W", "2h", "1/3", "2/3", 0.3166], ["Te", "2g", 0, 0, 0.2314], ["Te", "2g", 0, 0, 0.4018], ["Se", "2h", "1/3", "2/3", 0.075]], "relaxed_in": "r²SCAN+rVV10", "before_relaxation": {"source": "a calculated one from the Alexandria database", "space_group": "P-6m2", "cell": {"a": 3.473, "c": 22.951}, "sites": [["W", "1a", 0, 0, 0], ["W", "2h", "1/3", "2/3", 0.3173], ["Te", "2g", 0, 0, 0.2367], ["Te", "2g", 0, 0, 0.398], ["Se", "2h", "1/3", "2/3", 0.071]]}}, "values": {"formation_energy_eV_per_atom": -0.219, "energy_above_hull_meV_per_atom": 62, "cohesive_energy_eV_per_atom": 4.73, "band_gap_eV": 0.46, "gap_is_direct": true, "least_direct_gap_eV": 0.46, "density_g_per_cm3": 9.12, "volume_Å3_per_atom": 24.67, "magnetic_order": "none", "formation_energy_with_spin_orbit_eV_per_atom": -0.19, "band_gap_with_spin_orbit_eV": 0.19, "least_direct_gap_with_spin_orbit_eV": 0.19, "dimensions_of_bonding": 2, "is_polar": false, "nearest_neighbours_Å": {"W–Se": 2.57, "W–Te": 2.71}, "neighbours": {"W1": "6 Se at 2.57 Å and 6 W at 3.45 Å [WSe₆ trigonal prism]", "W2": "6 Te at 2.71 Å and 6 W at 3.45 Å [WTe₆ trigonal prism]", "Te1": "3 W at 2.71 Å", "Te2": "3 W at 2.71 Å", "Se": "3 W at 2.57 Å"}, "lowest_mixture_of_other_formulas": [{"formula": "WTe2", "space_group": "Pmn2_1", "share_of_atoms": 0.667, "formation_energy_eV_per_atom": -0.115, "structure_is_from": "the Materials Project"}, {"formula": "WSe2", "space_group": "P6_3/mmc", "share_of_atoms": 0.333, "formation_energy_eV_per_atom": -0.614, "structure_is_from": "the Materials Project"}], "energy_above_that_mixture_meV_per_atom": 62}, "notes_on_the_results": {"notes": ["With a gap as narrow as this crystal's, r²SCAN+rVV10 can put the wrong valley lowest, as it does in Ge.", "In a separate calculation of its elastic constants at 0 K, a strain lowered the structure's energy, so it came out mechanically unstable. These values are for it undistorted.", "Through its 6 Se, W1 shares edges with 6 W. Through its 6 Te, W2 shares edges with 6 W.", "The strongest bonds, judged by their lengths, form layers, and the shortest contact between those is Te–Se at 3.91 Å.", "No moments survive from a start with parallel spins.", "The band gap is direct, at H. The conduction bands are as low at K, to within 0.01 eV.", "In r²SCAN+rVV10, a gap as narrow as this crystal's is often half the real one, or less."]}, "run_times": {"relaxation_and_ground_state": ["The learned potential PET-MAD, first guess at the structure, which DFT may not use (9 atoms): 12 s on 4 vCPUs (AMD EPYC).", "Our DFT code, r²SCAN+rVV10 single point, 3 runs (9 atoms): from 10 s (98 k-points) to 22 s (288 k-points) on 4 vCPUs (AMD EPYC), summing to 47 s.", "Our DFT code, r²SCAN+rVV10 relaxation, 2 runs (9 atoms): 8 s (242 k-points, 2 steps) and 13 s (162 k-points, 7 steps) on 16 vCPUs (AMD EPYC).", "Our DFT code, r²SCAN+rVV10 single point with band energies (9 atoms, 162 k-points, bands at 80 k-points): 11 s on 16 vCPUs (AMD EPYC).", "Our DFT code, r²SCAN+rVV10 single point with band energies (9 atoms, 162 k-points, bands at 18 k-points): 21 s on 4 vCPUs (AMD EPYC).", "Our DFT code, r²SCAN+rVV10+SOC single point with band energies, 2 runs (9 atoms, 98 k-points): 14 s (with a search for the band edges over many further k-points) and 16 s (bands at 11 k-points) on 16 vCPUs (AMD EPYC).", "Together these used 22 vCPU-minutes."]}}